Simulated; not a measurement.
{"title": "First ligand exchange, on β-Si₃N₄(0001) with 6.0 NH₂ and 6.0 NH per nm²: YCp₃ binds at N–H and loses Cp as CpH", "sort": "first ligand exchange", "process": "Steps of this sort occur in a precursor's half-cycle of atomic layer deposition. These molecules and this surface are one of many combinations that were calculated for comparison, and need not be a working process.", "equation": "N–H* + YCp₃ → N–Y(C₅H₅)₂* + CpH", "notation": "A star marks what is bound to the surface. Cp is cyclopentadienyl.", "surface": "β-Si₃N₄(0001) with 6.0 NH₂ and 6.0 NH per nm²", "molecules": ["YCp₃, tris(cyclopentadienyl)yttrium", "CpH, cyclopentadiene"], "series": [{"series": "on several surfaces: YCp₃ binds at X–H and loses Cp as CpH", "what_changes": "the surface", "here": "β-Si₃N₄(0001) with 6.0 NH₂ and 6.0 NH per nm²"}, {"series": "on β-Si₃N₄(0001) with 6.0 NH₂ and 6.0 NH per nm²: M(C₅H₅)₃ binds at N–H and loses Cp as CpH", "what_changes": "the central atom M", "here": "Y"}, {"series": "on β-Si₃N₄(0001) with 6.0 NH₂ and 6.0 NH per nm²: YL₃ binds at N–H and loses L as HL", "what_changes": "the ligand L", "here": "Cp"}], "method": {"slab": "The slab was cut from the bulk crystal, with five atomic planes. Its lowest layers are held at the bulk's places, and their cut bonds are capped with H. Its top was annealed with the learned potential PET-MAD-S 1.6, and r²SCAN+rVV10 then chose among several forms. The cell has r²SCAN+rVV10's own lattice constants. The crystal's own narrow channels run straight through the slab, to its held back. For this record DFT relaxed all but the 60 held atoms of the slab's 159 (Si₄₅N₆₉H₄₅), in a periodic cell of 13.16 by 13.16 Å at 120° (1.50 nm²) that is 27.5 Å high. Any DFT that went into making the slab beforehand, as for its lattice constants, was done in our DFT code, another plane-wave PAW code.", "dft": "Plane-wave PAW DFT in VASP 6.6.1, with a cutoff of 500 eV, the Γ point alone, Gaussian smearing of 0.01 eV and a dipole correction. Each gas is one molecule in a box, at the same cutoff. The PAW datasets are VASP's C_GW_new, H_GW, N_GW_new, Si and Y_sv, whose projectors are applied in real space on slabs. Structures were converged on r²SCAN+rVV10's own forces, to 0.03 eV/Å unless a doubt says otherwise, by our optimiser, in which a learned potential only chooses the next point. Each energy is then a single point from a fresh start, with its total moment held at a whole number. Where a closed shell on a slab had orbitals that polarise easily, or a narrow gap, a start with opposed moments was tried too, and a triplet if that won, if the gap was narrow or, in r²SCAN+rVV10, if one atom had filled and empty levels close together. A molecule with a small gap was tried at other total moments. Other methods began from r²SCAN+rVV10's moments, and on a slab kept an open shell's total. The lowest state is given, and that search can miss a lower one. The values in HSE06-D3(BJ), rev-vdW-DF2 and RPBE are such single points on r²SCAN+rVV10's structures, and not those methods' own minima or saddles. RPBE has no dispersion term, so can put a state that dispersion binds, as it does a large adsorbed molecule, far too high. Short launches in RPBE start each run, seed its spins, and print the charges of r²SCAN+rVV10's orbitals, which they then hold still. Their energies and forces, of which VASP can warn, aren't used.", "search": "Paths were searched with the potential PET-MAD (PET-MAD-S 1.6, learned from r²SCAN without spin), with D3(BJ) added. From 18 choices of reacting atoms it relaxed 211 poses with the bonds half made, tried to climb from 32 of them to saddles, and drove the bonds from 20 other starts, and found 45 paths, repeats included. The choices were of these sorts: at an NH₂ bonded to one Si, with that group's own hydrogen; at an NH bonded to two Si, with that group's own hydrogen; at an NH₂ bonded to one Si, with the proton of a neighbour, an NH bonded to two Si; at an NH bonded to two Si, with the proton of a neighbour, an NH₂ bonded to one Si; at an NH bonded to two Si, with that group's own hydrogen, from a start that also touches an NH₂ bonded to one Si; at an NH₂ bonded to one Si, with that group's own hydrogen, from a start that also touches an NH bonded to two Si; at an NH₂ bonded to one Si, with that group's own hydrogen, from a start that also touches an NH₂ bonded to one Si. A second learned potential made 172 further searches for saddles and relaxed 200 poses of the adsorbed gas. 9 of the lowest paths were then tried in DFT. The record gives one that runs downhill from the gas if there is one, and otherwise the lowest, preferring those without side reactions. Each saddle has a negative curvature in DFT, and was followed down on both sides. A lower path, or another reaction altogether, may exist. Any barrier between the gas and the path's start wasn't searched for in DFT.", "clusters": "A value “on a cluster” is the slab's in HSE06-D3(BJ), plus the named method's less HSE06-D3(BJ)'s on C15H20NSiY, which is cut from each structure around the reacting atoms, with H on its 3 cut bonds. A gas is its own cluster. Those runs are PySCF's, all-electron and scalar-relativistic (X2C), with density fitting and no counterpoise correction. The functionals are in x2c-TZVPPall with added diffuse functions, and the VV10 and rVV10 terms are evaluated on densities that were converged without them. Whatever the cluster leaves out, such as most of a molecule's binding by dispersion, stays the hybrid's. As a test of the cut, the change from r²SCAN+rVV10 to HSE06-D3(BJ) in the barrier differs by 0.00 eV between cluster and slab, or 0% of that value. In six other cases, ωB97M-V's values on a cluster lay a mean 0.07 eV (6%) from its values on the whole slab in our DFT code, mostly binding more, and 0.19 eV (25%) for one adsorption.", "zero_point_terms": "They are harmonic, from the vibrations of 15 atoms at and around the reacting bonds, with all the others held. Each is for r²SCAN+rVV10's own states, and needn't suit a method whose value is between others. None is given for a value whose free molecule isn't wholly among those atoms. DFT's are from central differences of 0.03 Å, which soften the turning of an X–H, so that a free H₂'s or HF's reads up to about 200i cm⁻¹. "}, "known_errors": ["This sort of step missed our check against measurements. Against 4 measured apparent activation energies, of silanes with silica's OH and of water with Al–CH₃, with zero-point terms added, r²SCAN+rVV10 was off by 0.27 eV on average (31% of their mean size), and too low in 2. On the same structures the error was 0.26 eV (30%) in HSE06-D3(BJ), 0.28 eV (33%) in rev-vdW-DF2, 0.48 eV (56%) in RPBE. Of 5 differences over 0.3 eV between those cases, r²SCAN+rVV10 had the right sign in 3, and was off by 0.45 eV (55%) on average. One reference was measured in supercritical CO₂, and one is our slope through two measured rates. No barrier of a metal precursor, or on a nitride, was checked. As a rough test of energies, one molecule's ligand exchanges in r²SCAN+rVV10 released this share of a whole cycle's measured heat, which includes the film's condensation: 72% for Al₂O₃. These checks, and any counts of repeated searches, are from calculations in our DFT code, another code. On our DFT code's structures for 81 cases, VASP's barriers and energies differed from that code's by a mean 0.016 eV in r²SCAN+rVV10 (1.4% of their mean size), by 0.009 eV or less in HSE06-D3(BJ) and RPBE (under 1%), and by 0.031 eV in rev-vdW-DF2 (3%). In the 38 quickest of 64 cases that were repeated whole, r²SCAN+rVV10's values differed by a median 0.013 eV (1%). But three of those searches ended with another path or site, and had values up to fourfold, or 1.5 eV, apart.", "In 97 random steps of this kind, searched with one potential, a second search with twice the tries found a path more than 0.1 eV lower, or one with no barrier, in 16, where barriers averaged 0.9 eV. Three slower ones hadn't ended, and neither search can find a mechanism that wasn't among its routes.", "In our DFT code, a finer k-mesh moved barriers and reaction energies by under 0.01 eV on average (under 1%), and by 0.17 eV at most.", "Energies are electronic ones, extrapolated to no smearing, with no zero-point, thermal or entropy terms and no spin–orbit coupling. They hold for this slab and coverage, and the slab's size wasn't varied for this case."], "reacting_bonds": {"site_and_mechanism": "at an NH₂ bonded to one Si, with that group's own hydrogen", "bonds_to_form": ["H137–C161", "Y160–N134"], "bonds_to_break": ["N134–H137"], "bonds_free_to_break_or_stay": ["Y160–C161", "Y160–C162", "Y160–C163", "Y160–C164", "Y160–C165"]}, "outcome": "One saddle was found on the path.", "values": [{"quantity": "barrier", "definition": "The energy of the saddle less that of the path's start.", "eV": {"r²SCAN+rVV10": 1.72, "HSE06-D3(BJ)": 1.79, "rev-vdW-DF2": 1.62, "RPBE": 1.76, "ωB97M-V on a cluster": 1.95}, "agreement": "The slab's 3 methods with dispersion span 0.17 eV, or 10% of r²SCAN+rVV10's value.", "zero_point_term_to_add_eV": {"r²SCAN+rVV10": -0.13}}, {"quantity": "saddle's energy from the gas", "definition": "The energy of the saddle less that of the reactants apart. It's negative where the saddle lies below the gas's level.", "eV": {"r²SCAN+rVV10": 0.63, "HSE06-D3(BJ)": 0.64, "rev-vdW-DF2": 0.71, "RPBE": 2.6, "ωB97M-V on a cluster": 0.77}, "agreement": "The slab's 3 methods with dispersion agree on the sign, and span 0.08 eV, or 13% of r²SCAN+rVV10's value. RPBE, without dispersion, has the same sign as r²SCAN+rVV10."}, {"quantity": "reverse barrier", "definition": "The energy of the saddle less that of the path's end.", "eV": {"r²SCAN+rVV10": 0.65, "HSE06-D3(BJ)": 0.78, "rev-vdW-DF2": 0.66, "RPBE": 1.0, "ωB97M-V on a cluster": 0.88}, "agreement": "The slab's 3 methods with dispersion span 0.13 eV, or 20% of r²SCAN+rVV10's value.", "zero_point_term_to_add_eV": {"r²SCAN+rVV10": -0.08}}, {"quantity": "largest rise", "definition": "Each method's own largest rise from one state to a later one, between the reactants and the products, among the states that it calculated. In r²SCAN+rVV10 it's from the path's start to the products apart.", "eV": {"r²SCAN+rVV10": 1.75, "HSE06-D3(BJ)": 1.79, "rev-vdW-DF2": 1.62, "RPBE": 2.6, "ωB97M-V on a cluster": 1.95}, "agreement": "The slab's 3 methods with dispersion span 0.17 eV, or 10% of r²SCAN+rVV10's value.", "zero_point_term_to_add_eV": {"r²SCAN+rVV10": -0.09}}, {"quantity": "adsorption energy", "definition": "The energy of the path's start less that of the reactants apart. It's negative where the gas binds, before it reacts. Only places near the reacting sites were searched.", "eV": {"r²SCAN+rVV10": -1.09, "HSE06-D3(BJ)": -1.15, "rev-vdW-DF2": -0.91, "RPBE": 0.84, "ωB97M-V on a cluster": -1.18}, "agreement": "The slab's 3 methods with dispersion agree on the sign, and span 0.24 eV, or 22% of r²SCAN+rVV10's value. RPBE, without dispersion, has the opposite sign to r²SCAN+rVV10."}, {"quantity": "reaction energy", "definition": "The energy of the products apart less that of the reactants apart. It's negative where the step releases energy. The surface after was relaxed from this path's end, and may not be in its lowest form.", "eV": {"r²SCAN+rVV10": 0.66, "HSE06-D3(BJ)": 0.47, "rev-vdW-DF2": 0.65, "RPBE": 1.18, "ωB97M-V on a cluster": 0.53}, "agreement": "The slab's 3 methods with dispersion agree on the sign, and span 0.19 eV, or 29% of r²SCAN+rVV10's value. RPBE, without dispersion, has the same sign as r²SCAN+rVV10."}, {"quantity": "reaction energy to the lowest product found", "definition": "The same equation's energy, to the lowest product of a separate search over sites and conformers, which a learned potential proposed and DFT relaxed. No path to that product was calculated. This case's series take this value. Its route or site, before it relaxed: at an NH₂ bonded to one Si, with that group's own hydrogen, from a start that also touches an NH₂ bonded to one Si. In it N134 is bonded to H140, H137 and Si86; N143 is bonded to H149, Si89 and Y160.", "eV": {"r²SCAN+rVV10": 0.35, "HSE06-D3(BJ)": 0.23, "rev-vdW-DF2": 0.38, "RPBE": 1.07}, "agreement": "The slab's 3 methods with dispersion agree on the sign, and span 0.15 eV, or 43% of r²SCAN+rVV10's value. RPBE, without dispersion, has the same sign as r²SCAN+rVV10."}, {"quantity": "reaction energy before anything leaves", "definition": "The energy of the path's end less that of the reactants apart.", "eV": {"r²SCAN+rVV10": -0.02, "HSE06-D3(BJ)": -0.13, "rev-vdW-DF2": 0.05, "RPBE": 1.6, "ωB97M-V on a cluster": -0.12}, "agreement": "The slab's 3 methods with dispersion disagree on the sign, and span 0.18 eV."}, {"quantity": "desorption energy of what leaves", "definition": "The energy of the products apart less that of the path's end. It includes the surface's relaxation afterwards, and no barrier to it was searched for.", "eV": {"r²SCAN+rVV10": 0.68, "HSE06-D3(BJ)": 0.61, "rev-vdW-DF2": 0.6, "RPBE": -0.42, "ωB97M-V on a cluster": 0.65}, "agreement": "The slab's 3 methods with dispersion agree on the sign, and span 0.08 eV, or 12% of r²SCAN+rVV10's value. RPBE, without dispersion, has the opposite sign to r²SCAN+rVV10.", "zero_point_term_to_add_eV": {"r²SCAN+rVV10": -0.03}}], "rate_constants": {"about": "log₁₀ of rates in s⁻¹ over one saddle at one site, by harmonic transition-state theory. Each takes its method's energies, and r²SCAN+rVV10's quantum vibrations of the atoms that the zero-point terms cover, with those under 50 cm⁻¹ raised to that. The spread is that of the methods with dispersion. It isn't the whole error, since tunnelling, other paths, anharmonic motion and the other atoms' entropy are left out. None is given where a barrier is too low for the theory, or from a molecule that the method binds by under 3kT. They haven't been checked against measurements, and aren't rates of growth or etching.", "tables": [{"of": "From the path's start over the saddle. The molecule can desorb instead, so this doesn't rank gases by how readily they react.", "rates": [{"celsius": 100, "log10_per_second": {"r²SCAN+rVV10": -9.2, "HSE06-D3(BJ)": -10.1, "rev-vdW-DF2": -7.8, "RPBE": null, "ωB97M-V on a cluster": -12.2}, "spread_in_decades": 4.4}, {"celsius": 200, "log10_per_second": {"r²SCAN+rVV10": -4.6, "HSE06-D3(BJ)": -5.4, "rev-vdW-DF2": -3.5, "RPBE": null, "ωB97M-V on a cluster": -7.0}, "spread_in_decades": 3.5}, {"celsius": 300, "log10_per_second": {"r²SCAN+rVV10": -1.6, "HSE06-D3(BJ)": -2.3, "rev-vdW-DF2": -0.7, "RPBE": null, "ωB97M-V on a cluster": -3.6}, "spread_in_decades": 2.9}, {"celsius": 400, "log10_per_second": {"r²SCAN+rVV10": 0.5, "HSE06-D3(BJ)": -0.1, "rev-vdW-DF2": 1.2, "RPBE": null, "ωB97M-V on a cluster": -1.2}, "spread_in_decades": 2.4}]}, {"of": "Backwards from the path's end over the saddle. The molecule can desorb instead, so this doesn't rank gases by how readily they react.", "rates": [{"celsius": 100, "log10_per_second": {"r²SCAN+rVV10": 4.2, "HSE06-D3(BJ)": 2.5, "rev-vdW-DF2": 4.0, "RPBE": null, "ωB97M-V on a cluster": 1.0}, "spread_in_decades": 3.2}, {"celsius": 200, "log10_per_second": {"r²SCAN+rVV10": 5.8, "HSE06-D3(BJ)": 4.5, "rev-vdW-DF2": 5.7, "RPBE": null, "ωB97M-V on a cluster": 3.3}, "spread_in_decades": 2.5}, {"celsius": 300, "log10_per_second": {"r²SCAN+rVV10": 6.9, "HSE06-D3(BJ)": 5.8, "rev-vdW-DF2": 6.8, "RPBE": null, "ωB97M-V on a cluster": 4.8}, "spread_in_decades": 2.1}, {"celsius": 400, "log10_per_second": {"r²SCAN+rVV10": 7.6, "HSE06-D3(BJ)": 6.7, "rev-vdW-DF2": 7.5, "RPBE": null, "ωB97M-V on a cluster": 5.9}, "spread_in_decades": 1.7}]}]}, "notes": ["HSE06-D3(BJ)'s exact exchange is on VASP's coarser grid (PRECFOCK = Fast). "], "states": {"about": "All of these are r²SCAN+rVV10's, unless a key names another method. An atom's number is its place in the cell, and a bonded neighbour is any atom within about 1.3 times the sum of the covalent radii, which at a saddle can be a mere contact. Energies count from the surface before the step, with any arriving gas far away. An imaginary wavenumber is from DFT's curvature along a direction that the optimiser's model gave, so its size is roughly a lower limit. Stiff vibrations are the harmonic ones above 1300 cm⁻¹, of the atoms around the reacting bonds alone. A slab's gap and edges are those of the whole thin slab at its k-points, surface states and underside included, so they aren't the material's own. Where a molecule has no bound empty level, its LUMO is a state of its box. The dipole is the whole cell's, and is positive where its positive end is on top. Bader's charges are from VASP's smooth valence density, in basins that critic2 found, and in tests lay up to 0.23 e from those of our DFT code (about 6% of Si's, and 10% of H's). Bader's charges are left out where their basins were doubtful, and on a slab with covalent bonds between like atoms, where their signs can mislead. Hirshfeld's are on another scale, and are usually several times smaller. ", "in_order": [{"state": "the surface before the step", "is": "a minimum", "lengths_Å": {"N134–H137": 1.01}, "stiff_vibrations_per_cm": [1526, 3502, 3602], "bonded_neighbours_Å": {"N134": "H140 1.01, H137 1.01, Si86 1.73", "H137": "N134 1.01"}, "bader_charges_e": {"N134": -1.65, "H137": 0.41}, "hirshfeld_charges_e": {"N134": -0.29, "H137": 0.1}, "gap_eV": {"r²SCAN+rVV10": 3.7, "HSE06-D3(BJ)": 4.14}, "band_edges_from_the_vacuum_eV": {"r²SCAN+rVV10": {"highest_filled": -4.24, "lowest_empty": -0.54}, "HSE06-D3(BJ)": {"highest_filled": -4.87, "lowest_empty": -0.73}}, "dipole_e_Å": 0.75}, {"state": "the arriving gas", "is": "a molecule of YC₁₅H₁₅", "lengths_Å": {"Y160–C161": 2.67, "Y160–C162": 2.67, "Y160–C163": 2.68, "Y160–C164": 2.72, "Y160–C165": 2.68}, "bonded_neighbours_Å": {"Y160": "15 C at 2.66 to 2.72", "C161": "H166 1.08, C162 1.41, C165 1.42, Y160 2.67", "C162": "H167 1.08, C161 1.41, C163 1.42, Y160 2.67", "C163": "H168 1.08, C164 1.41, C162 1.42, Y160 2.68", "C164": "H169 1.08, C165 1.41, C163 1.41, Y160 2.72", "C165": "H170 1.08, C164 1.41, C161 1.42, Y160 2.68"}, "hirshfeld_charges_e": {"C161": -0.1, "C162": -0.1, "C163": -0.1, "C164": -0.09, "C165": -0.1}, "homo_lumo_gap_eV": {"r²SCAN+rVV10": 2.79, "HSE06-D3(BJ)": 3.47}}, {"state": "the path's start", "is": "a minimum", "energy_eV": -1.09, "lengths_Å": {"H137–C161": 2.56, "Y160–N134": 2.72, "N134–H137": 1.02, "Y160–C161": 2.74, "Y160–C162": 2.79, "Y160–C163": 2.74, "Y160–C164": 2.7, "Y160–C165": 2.68}, "bonded_neighbours_Å": {"N134": "H137 1.02, H140 1.02, Si86 1.78, Y160 2.72", "H137": "N134 1.02", "Y160": "15 C at 2.64 to 2.79, N134 2.72", "C161": "H166 1.08, C162 1.40, C165 1.42, Y160 2.74", "C162": "H167 1.08, C161 1.40, C163 1.41, Y160 2.79", "C163": "H168 1.08, C164 1.41, C162 1.41, Y160 2.74", "C164": "H169 1.08, C165 1.41, C163 1.41, Y160 2.70", "C165": "H170 1.08, C164 1.41, C161 1.42, Y160 2.68"}, "hirshfeld_charges_e": {"N134": -0.28, "H137": 0.09, "C161": -0.1, "C162": -0.09, "C163": -0.1, "C164": -0.1, "C165": -0.11}, "gap_eV": {"r²SCAN+rVV10": 3.81, "HSE06-D3(BJ)": 4.13}, "dipole_e_Å": 0.09}, {"state": "the saddle", "is": "a saddle", "energy_eV": 0.63, "lengths_Å": {"H137–C161": 1.24, "Y160–N134": 2.41, "N134–H137": 1.65, "Y160–C161": 2.79, "Y160–C162": 2.9, "Y160–C163": 3.02, "Y160–C164": 3.04, "Y160–C165": 2.93}, "angles_deg": {"N134–H137–C161": 170, "Y160–C161–H137": 56, "H137–N134–Y160": 67, "C161–Y160–N134": 67, "C162–Y160–N134": 88, "C163–Y160–N134": 112, "C164–Y160–N134": 109, "C165–Y160–N134": 83}, "imaginary_wavenumber_per_cm": 359, "bonded_neighbours_Å": {"N134": "H140 1.03, Si86 1.74, Y160 2.41", "H137": "C161 1.24, Y160 2.34", "Y160": "H137 2.34, N134 2.41, 13 C at 2.61 to 2.93", "C161": "H166 1.10, H137 1.24, C162 1.46, C165 1.47, Y160 2.79", "C162": "H167 1.08, C163 1.37, C161 1.46, Y160 2.90", "C163": "H168 1.08, C162 1.37, C164 1.44", "C164": "H169 1.08, C165 1.37, C163 1.44", "C165": "H170 1.08, C164 1.37, C161 1.47, Y160 2.93"}, "hirshfeld_charges_e": {"N134": -0.38, "H137": 0.04, "C161": -0.09, "C162": -0.05, "C163": -0.06, "C164": -0.06, "C165": -0.05}, "gap_eV": {"r²SCAN+rVV10": 2.52, "HSE06-D3(BJ)": 3.41}, "dipole_e_Å": 0.62}, {"state": "the path's end", "is": "a minimum", "energy_eV": -0.02, "lengths_Å": {"H137–C161": 1.1, "Y160–N134": 2.24, "N134–H137": 3.7, "Y160–C161": 3.66, "Y160–C162": 4.46, "Y160–C163": 4.32, "Y160–C164": 3.35, "Y160–C165": 2.81}, "bonded_neighbours_Å": {"N134": "H140 1.03, Si86 1.72, Y160 2.24", "H137": "C161 1.10", "Y160": "N134 2.24, 11 C at 2.61 to 2.81", "C161": "H137 1.10, H166 1.10, C162 1.48, C165 1.49", "C162": "H167 1.08, C163 1.35, C161 1.48", "C163": "H168 1.08, C162 1.35, C164 1.45", "C164": "H169 1.08, C165 1.36, C163 1.45", "C165": "H170 1.09, C164 1.36, C161 1.49, Y160 2.81"}, "hirshfeld_charges_e": {"N134": -0.43, "H137": 0.05, "C161": -0.07, "C162": -0.02, "C163": -0.05, "C164": -0.02, "C165": -0.06}, "gap_eV": {"r²SCAN+rVV10": 2.11, "HSE06-D3(BJ)": 3.07}, "dipole_e_Å": 0.7}, {"state": "the surface after the step", "is": "a minimum", "lengths_Å": {"Y160–N134": 2.19}, "stiff_vibrations_per_cm": [3330], "bonded_neighbours_Å": {"N134": "H140 1.03, Si86 1.72, Y160 2.19", "Y160": "N134 2.19, 10 C at 2.62 to 2.67"}, "hirshfeld_charges_e": {"N134": -0.44}, "gap_eV": {"r²SCAN+rVV10": 2.45, "HSE06-D3(BJ)": 3.38}, "band_edges_from_the_vacuum_eV": {"r²SCAN+rVV10": {"highest_filled": -4.32, "lowest_empty": -1.87}, "HSE06-D3(BJ)": {"highest_filled": -4.89, "lowest_empty": -1.52}}, "dipole_e_Å": 0.69}, {"state": "the leaving gas", "is": "a molecule of C₅H₆", "lengths_Å": {"H137–C161": 1.1}, "bonded_neighbours_Å": {"H137": "C161 1.10", "C161": "H137 1.10, H166 1.10, C162 1.49, C165 1.50", "C162": "H167 1.08, C163 1.35, C161 1.49", "C163": "H168 1.08, C162 1.35, C164 1.46", "C164": "H169 1.08, C165 1.35, C163 1.46", "C165": "H170 1.08, C164 1.35, C161 1.50"}, "hirshfeld_charges_e": {"H137": 0.06, "C161": -0.07, "C162": -0.05, "C163": -0.06, "C164": -0.06, "C165": -0.05}, "homo_lumo_gap_eV": {"r²SCAN+rVV10": 4.14, "HSE06-D3(BJ)": 4.99}}]}, "structures": {"about": "Positions in Å of the reacting groups and the atoms that hold them, with the vacuum along +z. The slab is periodic in its plane, so two bonded atoms may be printed a cell apart. The minima and saddles are r²SCAN+rVV10's.", "the path's start": "Si86 1.54 9.83 13.05; N134 2.01 8.97 14.53; H137 3.03 8.94 14.52; H140 1.74 7.99 14.39; Y160 2.07 8.92 17.26; C161 4.45 7.90 16.37; C162 4.15 7.07 17.46; C163 4.19 7.85 18.64; C164 4.56 9.16 18.27; C165 4.71 9.21 16.87; H166 4.51 7.58 15.34; H167 3.90 6.02 17.40; H168 4.01 7.50 19.64; H169 4.70 9.99 18.96; H170 4.96 10.09 16.29; C171 0.54 11.06 17.11; C172 1.82 11.50 16.68; C173 2.67 11.53 17.80; C174 1.93 11.09 18.92; C175 0.61 10.83 18.50; H176 -0.33 10.94 16.48; H177 2.11 11.69 15.66; H178 3.71 11.81 17.80; H179 2.30 11.01 19.94; H180 -0.21 10.50 19.13; C181 0.20 7.64 18.76; C182 1.15 6.67 18.40; C183 1.07 6.47 17.01; C184 0.05 7.31 16.51; C185 -0.50 8.02 17.59; H186 0.00 8.00 19.77; H187 1.83 6.17 19.08; H188 1.71 5.82 16.42; H189 -0.26 7.40 15.48; H190 -1.29 8.76 17.54", "the saddle": "Si86 1.52 9.80 13.14; N134 1.88 8.96 14.62; H137 3.30 8.50 15.30; H140 1.58 8.00 14.43; Y160 1.81 9.05 17.02; C161 4.28 8.22 16.01; C162 4.07 7.23 17.07; C163 4.27 7.84 18.29; C164 4.66 9.20 18.07; C165 4.70 9.44 16.72; H166 4.90 7.91 15.16; H167 3.81 6.20 16.89; H168 4.17 7.37 19.26; H169 4.86 9.92 18.85; H170 4.93 10.38 16.23; C171 0.42 11.25 17.08; C172 1.73 11.65 16.70; C173 2.57 11.54 17.82; C174 1.80 11.04 18.90; C175 0.47 10.90 18.45; H176 -0.45 11.22 16.44; H177 2.04 11.90 15.69; H178 3.62 11.78 17.85; H179 2.15 10.86 19.90; H180 -0.37 10.56 19.04; C181 0.17 7.77 18.75; C182 1.14 6.81 18.40; C183 0.98 6.51 17.03; C184 -0.11 7.28 16.54; C185 -0.60 8.06 17.60; H186 0.04 8.20 19.74; H187 1.87 6.38 19.06; H188 1.59 5.84 16.44; H189 -0.47 7.30 15.52; H190 -1.42 8.77 17.54", "the path's end": "Si86 1.53 9.80 13.12; N134 1.98 9.00 14.57; H137 4.41 6.66 16.09; H140 1.78 8.00 14.40; Y160 2.03 9.06 16.82; C161 5.20 7.24 16.60; C162 5.63 6.64 17.89; C163 5.52 7.57 18.87; C164 5.02 8.81 18.30; C165 4.81 8.63 16.97; H166 6.00 7.27 15.85; H167 5.96 5.62 18.00; H168 5.76 7.43 19.92; H169 4.89 9.73 18.85; H170 4.60 9.41 16.24; C171 0.72 11.29 17.20; C172 1.99 11.68 16.70; C173 2.95 11.42 17.69; C174 2.28 10.87 18.81; C175 0.91 10.81 18.51; H176 -0.22 11.34 16.66; H177 2.19 12.05 15.70; H178 4.01 11.63 17.62; H179 2.73 10.58 19.75; H180 0.13 10.44 19.17; C181 1.18 7.47 18.81; C182 2.13 6.71 18.09; C183 1.61 6.46 16.80; C184 0.34 7.06 16.72; C185 0.07 7.69 17.95; H186 1.29 7.83 19.82; H187 3.09 6.38 18.47; H188 2.12 5.92 16.01; H189 -0.31 7.07 15.86; H190 -0.83 8.24 18.21"}, "run_times": ["search for the step's paths with the learned potential PET-MAD and D3(BJ) (190 atoms): 7,686 s on 16 vCPUs (AMD EPYC).", "first guesses at the step's saddles with the learned potential PET-MAD and D3(BJ) (190 atoms): 1,111 s on 16 vCPUs (AMD EPYC).", "searches for saddles and their ends with a learned potential, and not DFT, 3 runs (190 atoms): 35 to 378 s each on one shared H100.", "relaxations with a learned potential, and not DFT, 2 runs (179 to 190 atoms): 36 to 64 s each on one shared H100.", "checks of the proposed structures with the learned potential PET-MAD and D3(BJ), 2 runs (190 atoms): 82 to 582 s each on 8 vCPUs (AMD EPYC).", "search for the lowest product with the learned potential PET-MAD and D3(BJ) (190 atoms): 844 s on 16 vCPUs (Intel Xeon).", "single points of a molecule or a capped cluster in HSE06-D3(BJ), ωB97M-V, r²SCAN+rVV10, in a triple-zeta basis, in PySCF, 2 runs (7 to 11 atoms): 25 to 70 s each on 8 vCPUs (AMD EPYC).", "single points of a molecule or a capped cluster in HSE06-D3(BJ), ωB97M-V, r²SCAN+rVV10, in a triple-zeta basis, in PySCF, 2 runs (27 to 31 atoms): 226 to 504 s each on 16 vCPUs (AMD EPYC).", "single points of a molecule or a capped cluster in HSE06-D3(BJ), ωB97M-V, r²SCAN+rVV10, in a triple-zeta basis, in PySCF, 3 runs (38 atoms): 344 to 435 s each on 32 vCPUs (AMD EPYC, Intel Xeon)."]}